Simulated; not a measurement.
{"formula": "SnSe", "space_group": "Pnma", "property": "the elastic constants, and the bulk, shear and Young's moduli", "method": {"name": "small strains, starting from the crystal as relaxed in BLYP", "program": "our DFT code", "run_in": "BLYP", "as_run": ["Our DFT code strained the relaxed crystal, in BLYP."], "by_quantity": ["bulk modulus: BLYP, Hill's mean"], "in_general": "The cell is strained slightly along each independent direction, its atoms are relaxed, and the elastic constants are read from the stresses, in the ground state's own method and magnetic order. The moduli are Hill's means for a dense polycrystal at 0 K. They say how a perfect crystal gives at first, and nothing of when it yields or breaks. Our DFT code, VASP or ABINIT gives the forces and stresses, and our own scripts fit the constants to them. Outside our DFT code they also relax the atoms, and they correct VASP's stress for its cutoff."}, "notes": ["Our DFT code strained the relaxed crystal, in BLYP."], "caution": "Some of these results are doubtful; see the notes after them.", "values": {"bulk_modulus_in_GPa": 5, "shear_modulus_in_GPa": 3, "Young's_modulus_in_GPa": 8}, "structure": {"cell": {"a": 13.567, "b": 4.265, "c": 5.02}, "sites": [["Sn", "4c", 0.1417, 0.25, 0.1921], ["Se", "4c", 0.343, 0.25, 0.065]], "relaxed_in": "BLYP", "starting_structure": "a calculated one from the Materials Project"}, "notes_on_the_results": {"notes": ["Elastic constants in GPa (atoms relaxed under strains of about 1%, x along a and y in the plane of a and b): C₁₁ = 1.6, C₁₂ = −0.4, C₁₃ = 0.9, C₂₂ = 40.5, C₂₃ = 13.5, C₃₃ = 9.8, C₄₄ = 11.4, C₅₅ = 1.3, C₆₆ = 0.9.", "A polycrystal, by Hill's mean: bulk modulus 5.2 GPa, shear modulus 3.4 GPa, Young's modulus 8.3 GPa, Poisson's ratio 0.23. The crystal is so anisotropic that the mean is only a rough guide, since Reuss's and Voigt's bounds put the bulk modulus between 1.5 and 8.9 GPa and the shear modulus between 1.5 and 5.3 GPa."], "on_the_method": {"caveats": ["Its layers, chains or molecules are all but unbound in this functional, so its volume probably depends on where the relaxation stopped."]}}, "run_times": {"this_calculation": ["Our DFT code, BLYP relaxation in a fixed cell for the elastic constants, 7 runs (8 atoms, 72 k-points): from 17 s (1 step) to 2.2 min (7 steps) on 4 vCPUs (Intel Xeon), summing to 9.5 min."]}}